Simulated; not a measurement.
{"formula": "ZnSnAs2", "space_group": "I-42d", "property": "relaxed structure and ground state", "method": {"name": "MS2", "program": "VASP 6.6.1", "in_general": "The crystal is relaxed with density functional theory in VASP, a plane-wave PAW code, using MS2, a meta-GGA functional, with spin. DFT starts from a learned potential's guess (PET-MAD or PET-OMat) where that lies near the starting structure, and from the starting structure too where the guess goes far. A few collinear magnetic orders are tried wherever a moment survives, and the relaxation keeps the starting symmetry unless such an order lowers it. All this is at 0 K, for perfectly ordered crystals, without zero-point energy, spin–orbit coupling, a Hubbard U or long-range dispersion forces. VASP gives the energies, forces and stresses, and our own optimiser moves the atoms and the cell, with the stress corrected for the finite cutoff. In our tests, runs on one structure settled in states up to 0.17 eV per atom apart, and volumes were up to 8% too small."}, "structure": {"cell": {"a": 5.837, "c": 11.712}, "sites": [["Zn", "4a", 0, 0, 0], ["Sn", "4b", 0, 0, 0.5], ["As", "8d", 0.2256, 0.25, 0.125]], "relaxed_in": "MS2", "starting_structure": "a measured one from the Crystallography Open Database", "before_relaxation": {"space_group": "I-42d", "cell": {"a": 5.851, "c": 11.702}, "sites": [["Zn", "4a", 0, 0, 0], ["Sn", "4b", 0, 0, 0.5], ["As", "8d", 0.237, 0.25, 0.125]]}}, "values": {"volume_Å3_per_atom": 24.94, "density_g_per_cm3": 5.56, "formation_energy_eV_per_atom": -0.166, "band_gap_eV": 0.27, "least_direct_gap_eV": 0.27, "magnetic_order": "none"}, "measured": ["Measured at an unlisted temperature: a = 5.851 Å and c = 11.702 Å (Pfister, Acta Crystallographica 16, 153, 1963; COD 2310651). The relaxed volume is 0.4% smaller. In the measured cell, the relaxed fractional coordinates put every atom within 0.07 Å of its measured place."], "notes_on_the_results": {"notes": ["Relaxed ZnSnAs₂: space group I-42d, 8 atoms in the primitive cell, 24.94 Å³ per atom, 5.56 g/cm³", "Neighbours: Zn has 4 As at 2.45 Å [ZnAs₄ tetrahedron]. Sn has 4 As at 2.62 Å [SnAs₄ tetrahedron]. As has 2 Zn at 2.45 Å and 2 Sn at 2.62 Å.", "Formation energy: −0.166 eV per atom, from hcp Zn (space group P6_3/mmc), white Sn (space group I4_1/amd; MS2 puts this form 43 meV per atom lower than grey Sn) and grey As (space group R-3m).", "Magnetism: no moments survive from a start with parallel spins.", "Band gap (MS2): 0.27 eV, direct, at Γ."]}, "run_times": {"this_calculation": ["VASP, MS2 single point, 3 runs (8 atoms): from 3.2 min (32 k-points, spin-polarised, light settings) to 7.7 min (128 k-points) on 4 vCPUs, summing to 16 min.", "The learned potential PET-OMat, finite-difference Hessian to precondition DFT's relaxation (8 atoms): 13 s on 4 vCPUs (AMD EPYC).", "VASP, MS2 relaxation (8 atoms, 75 k-points, 3 steps): 6.0 min on 16 vCPUs (AMD EPYC).", "VASP, MS2 single point with band energies (8 atoms, 5×5×5 k-mesh, bands at 73 k-points): 6.3 min on 16 vCPUs (AMD EPYC).", "Together these used 4.4 vCPU-hours."]}}